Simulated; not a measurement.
{"formula": "Zr2Ni9Ga", "space_group": "P4/mmm", "property": "orbital make-up of the electronic states", "method": {"name": "r²SCAN, with Löwdin's projections of the states", "program": "our DFT code", "known_error": "In our tests on 61 crystals, our DFT code and VASP agreed within 0.05 eV on a centre and 1 point on a share nine times in ten, but another choice of orbitals often changes a share by 10 to 60% of itself, and typically moves a centre by 0.1 eV, or by 0.3 for an early metal's d and 0.7 for a metal's p."}, "notes": ["Our DFT code projects the states on free atoms' orbitals, made orthogonal by Löwdin's method, and our own script averages over energy, so counts and shares are approximate.", "A shell's centre is the mean energy of the middle 80% of its filled states, over all its element's atoms, and its marks are the means around their 10% and 90% points. Its count includes its share of the bonds, so a formally empty shell has one too.", "Energies are from the Fermi level, and states are counted down to −12 eV, or −17 for Zr 4d, Ga 4s and Ga 4p. A shell may have gaps between its marks, so its centre is a mean and needn't be a level. Weight in a distant band can pull a mark far out, and the centre too.", "Densities of states are of both spins, and are converged to about 5%, except beside narrow peaks and in dips. Those at the Fermi level are averaged over about 0.1 eV, so beside a steep edge they take in its tail.", "The rest of the states lies in shells that aren't named, such as most elements' outer s, or in no orbital, as between the atoms. Most metals' empty p shells aren't projected on, so their neighbours' counts and shares take in part of that weight."], "caution": "The crystal's structure or ground state is in some doubt; see the notes after the results.", "structure": {"cell": {"a": 3.681, "c": 10.821}, "sites": [["Zr", "2g", 0, 0, 0.3255], ["Ni", "1c", 0.5, 0.5, 0], ["Ni", "2e", 0, 0.5, 0.5], ["Ni", "2h", 0.5, 0.5, 0.3267], ["Ni", "4i", 0, 0.5, 0.1537], ["Ga", "1a", 0, 0, 0]], "relaxed_in": "r²SCAN", "starting_structure": "a calculated one from the Alexandria database"}, "values": {"filled_shells": {"Zr 4d": {"electrons_per_atom": 3.3, "centre_eV": -3.12, "lower_mark_eV": -4.8, "upper_mark_eV": -1.1}, "Ni 3d": {"electrons_per_atom": 8.9, "centre_eV": -1.96, "lower_mark_eV": -3.5, "upper_mark_eV": -0.7}, "Ga 4s": {"electrons_per_atom": 1.3, "centre_eV": -7.46, "lower_mark_eV": -9.7, "upper_mark_eV": -2.2}, "Ga 4p": {"electrons_per_atom": 2.6, "centre_eV": -4.29, "lower_mark_eV": -6.8, "upper_mark_eV": -1.7}}, "states_at_the_fermi_level_per_eV_per_atom": 0.4, "mean_states_per_eV_per_atom_in_ranges_from_the_fermi_level": {"−1.5 to 0 eV": 1.77, "−0.3 to 0 eV": 0.61, "0 to 0.3 eV": 0.21, "0 to 1.5 eV": 0.56}, "shares_at_the_fermi_level_percent": {"Ni 3d": 85, "Zr 4d": 5, "Ga 4p": 1, "the rest": 8}, "states_at_the_fermi_level_per_eV_per_atom_of_its_element": {"Zr 4d": 0.12, "Ni 3d": 0.45, "Ga 4s": 0.017, "Ga 4p": 0.07}}, "ground_state": {"method": "r²SCAN", "program": "our DFT code", "energy_above_hull_meV_per_atom": 15, "magnetic_order": "ferromagnetic", "kind_of_order_is_decided_in_this_method": false}, "notes_on_the_results": {"notes": ["Within 1.5 eV of the Fermi level the density of states, per eV and atom and averaged over about 0.1 eV, is highest (2.87) at −1.45 eV. Within 1.5 eV of the Fermi level it is lowest (0.11) at +0.30 eV.", "The remaining notes are on the crystal's structure and ground state.", "The magnetic order is undecided, since the lowest states are too close to rank with confidence. DFT often gives a metal weak moments that the real one lacks, so this one's may not be real."]}, "run_times": {"this_property": ["Our DFT code, r²SCAN single point with density of states (12 atoms, 400 k-points, 1,944-point k-mesh for the density of states, spin-polarised): 62 s on 16 vCPUs (AMD EPYC)."]}}